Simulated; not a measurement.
{"formula": "SrCaSb4", "space_group": "Pm", "property": "optical response and colour of a metal", "method": {"name": "r²SCAN+rVV10", "program": "dft", "known_error": "In our tests on 21 metals, its reflectance near 633 nm missed the measured one by 4 percentage points in the median, but by 19 to 28 in copper, TiN and AuAl₂, and in an earlier test by 38 in VN."}, "notes": ["The spectrum is that of independent particles, without local fields or spin–orbit coupling. The free electrons' damping isn't calculated, but taken as 0.1 eV. The transitions between bands are smeared by 0.1 eV, and their lifetimes, which would smooth peaks and dips, are left out.", "A reflectance is a flat surface's at normal incidence, and the colour is that of its mirror reflection in daylight. They and ε are means over polarisations. The film is free-standing and has that mean ε, and the sunlight is AM1.5G. The sphere is far smaller than the wavelength, and a value for a range is a mean over photon energy."], "caution": "Some of these results are doubtful; see the notes after them.", "structure": {"cell": {"a": 4.805, "b": 4.25, "c": 9.224, "beta": 105.08}, "sites": [["Sr", "1a", 0, 0, 0], ["Ca", "1b", 0.1331, 0.5, 0.4299], ["Sb", "1a", 0.3661, 0, 0.7243], ["Sb", "1a", 0.597, 0, 0.3413], ["Sb", "1b", 0.5558, 0.5, 0.1175], ["Sb", "1b", 0.7552, 0.5, 0.6875]], "relaxed_in": "r²SCAN+rVV10", "starting_structure": "a calculated one from the Open Quantum Materials Database"}, "values": {"unscreened_plasma_energy_of_free_electrons_eV": null, "polarisation_of_plasmon_and_onset": "none, as they are those of the mean ε", "lowest_plasmon_eV": null, "interband_onset_eV": null, "reflectance_percent": {"450 nm": 52, "550 nm": 54, "633 nm": 51, "650 nm": 50}, "permittivity_at_633_nm": {"ε1": 12, "ε2": 22}, "interband_ε2": {"0.5 eV": 14, "0.75 eV": 13, "1 eV": 16, "1.25 eV": 22, "1.5 eV": 22, "2 eV": 22, "3 eV": 15, "5 eV": 7.3}, "colour_CIELAB": {"L*": 78, "a*": -2, "b*": 0, "C*": 2}, "sunlight_absorbed_by_an_opaque_piece_percent": 50, "daylight_through_a_10_nm_film_percent": 19, "width_of_hyperbolic_range_eV": 0.0, "absorption_of_a_small_sphere_in_water_um2_per_um3": {"400 to 700 nm": 12, "700 to 1350 nm": 3.3}, "mean_interband_ε2_from_800_to_2500_nm": 18}, "ground_state": {"method": "r²SCAN+rVV10", "program": "dft", "energy_above_hull_meV_per_atom": 3, "magnetic_order": "none"}, "notes_on_the_results": {"notes": ["In this method it is a semimetal, whose few free carriers depend on how the Fermi level is smeared. Their plasma energy comes out about 1.3 eV (1.7 along b, 1.4 at 8° from a and 0.8 nearly perpendicular to the ab plane), which is too rough to count as a value, and the plasmon gets none either.", "Up to 8 eV, the mean ε₂ of the transitions between bands has local peaks of 24 at 1.4 eV and 24 at 2.2 eV. It is already over 1 at 0.3 eV, the lowest energy that is looked at, so no onset is given.", "At 633 nm, depending on the polarisation, the reflectance runs from 47 to 57%, a contrast of 10 points.", "The absorption of a small sphere of it in water has no strong, clear peak between 0.5 and 5 eV, but rises to 71 μm² per μm³ by 5 eV. The sphere's plasmon needs ε₁ near −3.5 and a small ε₂.", "From 2.23 eV to 4.43 eV, ε₁ is negative for one polarisation and positive for another. But to count as hyperbolic it has to be larger in size than ε₂ in both, and no such range is 0.05 eV wide. Within that stretch it comes nearest at 4.16 eV, where ε is −4.0 + 9.6i along b and 3.2 + 10i perpendicular to the bc plane."]}, "run_times": {"this_property": ["r²SCAN+rVV10 single point with independent-particle optics (6 atoms, 324 k-points, 101 bands, k·p interpolation between the k-points): 1.9 min on 4 vCPUs (AMD EPYC)."]}}